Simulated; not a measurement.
{"formula": "Pt2GaSi2", "space_group": "P6_3/mmc", "property": "Bader charges", "method": {"name": "r²SCAN, with Bader's analysis of the density", "program": "our DFT code", "known_error": "In our tests on over 100 crystals, our DFT code's and VASP's mean charges of an element differed by 0.01 e in the median, and by about 0.3 e at most, in perchlorates, where our DFT code's match a calculation with all the electrons."}, "notes": ["A Bader charge is not an oxidation state: in a salt it's usually smaller, and in an alloy it also counts how the atoms share the space.", "Our own script averages the atoms' charges, and gives any maximum of the density on a bond between two like atoms of a non-metal or metalloid to those atoms.", "Electrons between the atoms, as in an electride, count as an atom's unless the density has a maximum there.", "The values leave out spin–orbit coupling."], "values": {"mean_charges_e": {"Pt": -1.73, "Ga": 0.71, "Si": 1.38}, "mean_basin_volumes_Å3": {"Pt": 23.4, "Ga": 13.2, "Si": 10.7}}, "structure": {"cell": {"a": 3.919, "c": 12.241}, "sites": [["Pt", "4f", "1/3", "2/3", 0.1343], ["Ga", "2b", 0, 0, 0.25], ["Si", "4f", "1/3", "2/3", 0.564]], "relaxed_in": "r²SCAN", "starting_structure": "a calculated one, made by putting other elements into a structure from the Materials Project or the Crystallography Open Database and relaxing it with the learned potential PET-OMat"}, "ground_state": {"method": "r²SCAN", "program": "our DFT code", "energy_above_hull_meV_per_atom": 0, "magnetic_order": "none"}, "run_times": {"this_property": ["Our DFT code, r²SCAN single point with Bader charges (10 atoms, 676 k-points): 24 s on 4 vCPUs (AMD EPYC)."]}}